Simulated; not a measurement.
{"formula": "Tl3MnSb2S6", "space_group": "P-1", "property": "magnetic ground state among collinear orders", "method": {"name": "r²SCAN", "program": "dft", "known_error": "On insulators without a U in our tests, it told rightly whether a magnet has a net moment or is an antiferromagnet in 124 of 135, missed measured ordered moments by 0.4 μB on average, and gave an order to 9 of 22 that really have none. Its competing phases and elements may have used any of our builds. Put on one zero, their energies agreed within 0.13 meV per atom in nine of ten, but about one magnetic run in fifty ended in another state."}, "notes": ["The moments are spins alone, and a site's is that within a sphere whose radius is about 0.4 of its atom's shortest bond.", "A label such as S2 counts that element's sites, in the structure's order.", "The values with spin–orbit coupling rest on a further run, with no atom moved and the spins started along c. All the others leave it out."], "caution": "Some of these results are doubtful; see the notes after them.", "structure": {"cell": {"a": 6.644, "b": 6.917, "c": 7.76, "alpha": 101.69, "beta": 96.66, "gamma": 117.42}, "sites": [["Tl", "1a", 0, 0, 0], ["Tl", "2i", 0.3006, 0.6535, 0.0104], ["Mn", "1h", 0.5, 0.5, 0.5], ["Sb", "2i", 0.1721, 0.8383, 0.5206], ["S", "2i", 0.1294, 0.4003, 0.3287], ["S", "2i", 0.2797, 0.2311, 0.7198], ["S", "2i", 0.492, 0.1766, 0.298]], "relaxed_in": "r²SCAN", "starting_structure": "a calculated one from the Alexandria database"}, "values": {"magnetic_order": "antiferromagnetic", "kind_of_order_is_decided_in_this_method": true, "net_moment_μB_per_formula_unit": 0.0, "site_moments_μB": {"Mn": [3.68, -3.68], "S2": [0.04, -0.04], "S3": [0.05, -0.05], "S1": [0.05, -0.05]}, "with_spin_orbit": {"sizes_of_spin_moments_μB": {"Mn": 3.68}}, "without_it_on_the_same_k_points": {"sizes_of_spin_moments_μB": {"Mn": 3.68}}, "list_of_orders": [{"order": "the ground state's order (spins opposed in none of the Mn–Mn pairs at 6.64 Å, all at 6.92 Å and none at 7.76 Å)", "energy_meV_per_magnetic_atom": -4.2}, {"order": "spins opposed in none of the Mn–Mn pairs at 6.64 Å, all at 6.92 Å and all at 7.76 Å", "energy_meV_per_magnetic_atom": -0.5}, {"order": "parallel spins", "energy_meV_per_magnetic_atom": 0}, {"order": "spins opposed in all of the Mn–Mn pairs at 6.64 Å, none at 6.92 Å and none at 7.76 Å", "energy_meV_per_magnetic_atom": 0.0}]}, "ground_state": {"method": "r²SCAN", "program": "dft", "energy_above_hull_meV_per_atom": 46}, "notes_on_the_results": {"notes": ["By their coarse meshes of k-points, the list's energies can be several meV off.", "The crystal's relaxation began in space group C2/m with 12 atoms in the primitive cell, and didn't keep that symmetry.", "Spins are parallel out to 6.64 Å, and opposed in all of the Mn–Mn pairs at 6.92 Å and in all at 7.05 Å. The spins form alternating (010) layers, 5.9 Å apart. With its spins parallel, the net moment is 4.00 μB per formula unit, which counts the spin outside the spheres too.", "This is the lowest state found from 24 collinear starts. The list's distances and energies, per Mn, are from rougher runs with fewer k-points, on one structure close to the final one. With the two compared states relaxed and with the full k-points, this state lies 3.8 meV per Mn below parallel spins. This state was relaxed from the starting structure, and keeps the unequal bonds that the first relaxation evened out. The list leaves out further states, from +2.5 up.", "Parallel spins gain 110 meV per Mn by a distortion that changes the crystal's symmetry, to which an opposed order led, and the comparison allows for that.", "Calculated moments can open a gap as narrow as this crystal's in one that is really a metal, as r²SCAN's do in TaSe₂, though a real gap may also be wider."]}}